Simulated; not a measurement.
{"formula": "TaCo2", "space_group": "Fd-3m", "property": "dilute substitutional solute", "of": {"solute": "Au"}, "method": {"name": "r²SCAN supercell, relaxed in a fixed cell and corrected for its strain", "program": "dft", "known_error": "In pure non-magnetic metals, plain r²SCAN missed 22 measured heats of solution by 0.13 eV on average and up to 0.5, 32 changes of volume by 0.6 Å³ and up to 3.8, with transition metals' the worst, and 18 bindings with a vacancy by 0.07 eV and up to 0.2, and all three heats at saturation were 0.3 to 0.7 eV too high; no compound was checked; no magnet was checked in this functional."}, "notes": ["One atom of Au took the place of one of Ta or Co in a ferromagnetic supercell of 48 atoms that repeats every 9.6 Å, and the atoms were relaxed in the fixed cell. Each of two unlike sites was calculated.", "The values leave out spin–orbit coupling.", "The remaining notes are on the crystal's structure and ground state.", "A real form can lie above another if it is made at high pressure or temperature. DFT can also misrank two forms, as r²SCAN puts rutile above anatase, and hcp Co above bcc.", "r²SCAN puts the magnetic metals Cr, Fe and Co too low in energy beside many of their compounds, so one that has been made can seem unstable, most of all where that element is among its competing phases.", "r²SCAN can give a metal moments that are too large, or that the real one lacks, and can choose the wrong order."], "caution": "The crystal's structure or ground state is in some doubt; see the notes after the results.", "structure": {"origin_choice": 2, "cell": {"a": 6.754}, "sites": [["Ta", "8a", 0.125, 0.125, 0.125], ["Co", "16d", 0.5, 0.5, 0.5]], "relaxed_in": "r²SCAN", "starting_structure": "a measured one from the Crystallography Open Database"}, "values": {"replaces": "Ta", "heat_of_solution_from_its_element_eV": -0.3, "chemical_potential_of_the_replaced_atom_for_that_heat_from_its_element_eV": -0.41, "heat_of_solution_at_saturation_eV": -0.3, "change_of_volume_Å3_per_solute_atom": -1.0}, "ground_state": {"method": "r²SCAN", "program": "dft", "energy_above_hull_meV_per_atom": 34, "magnetic_order": "ferromagnetic"}, "notes_on_the_results": {"notes": ["Its heat of solution on Ta is −0.30 eV, counted from fcc Au (space group Fm-3m), so dissolving it gives off heat. By these energies the host lies above a mixture of other phases, and so can't grow in equilibrium. The conditions that those would set stand in for its growth, with a chemical potential, counted from the element at 0 K, of −0.41 eV for Ta. The heat would be 1.20 eV on Co. None of the compounds of Au that were calculated would form first in that growth, so the heat at saturation is the same. With little or no cost even then, it may dissolve far beyond the dilute limit, or form a compound that isn't listed. The host lies 34 meV per atom above its competing phases of other formulas, and is taken as level with them for the chemical potentials, which is a convention: setting them by the host and some of those phases could move a heat by many times that much.", "With the Au on Ta, relaxing moves the nearest atoms: 12 Co by under 0.01 Å; 4 Ta by 0.07 Å inwards. The Au stays on the site, and as nearest neighbours has 12 Co at 2.80 Å and 4 Ta at 2.86 Å. By the cell's stress and the host's bulk modulus, each atom of Au would shrink the crystal by 1.0 Å³, or 8% of a mean atom's volume. The Au has next to no moment. It changes the crystal's net moment by −0.82 μB.", "On Co the Au would change the volume by +7.5 Å³, and has 6 Co at 2.47 Å and 6 Ta at 2.84 Å.", "No site between the atoms was calculated. Each cell was relaxed again after the Au had been pushed 0.3 Å off its place, so that no symmetry could hold it. That gained no more than 0.02 eV. A lower form may still have been missed. Zero-point motion and the entropy of vibrations are left out.", "The remaining notes are on the crystal's structure and ground state.", "Another structure of this formula, one built by analogy in space group I4/mmm, lies 12 meV per atom below the crystal."]}, "run_times": {"this_property": ["Choice of a supercell: 3 s on 16 vCPUs (AMD EPYC).", "r²SCAN single point (6 atoms, 12×12×12 k-mesh, spin-polarised): 16 s on 4 vCPUs (AMD EPYC).", "r²SCAN single point, 2 runs (6 atoms, 12×12×12 k-mesh, spin-polarised): 26 to 38 s each on 4 vCPUs (Intel Xeon).", "r²SCAN single point, 2 runs (48 atoms, 6×6×6 k-mesh, spin-polarised): 71 to 77 s each on 16 vCPUs (AMD EPYC).", "r²SCAN relaxation in a fixed cell, 6 runs (48 atoms, 3×3×3 k-mesh, spin-polarised): from 32 s (4 steps) to 3.4 min (5 steps) on 16 vCPUs, summing to 8.3 min.", "Together these used 3.0 vCPU-hours.", "Its runs, timed or not, include those on the perfect crystal, but not any shared ones behind its elements' energies and its competing phases."]}}